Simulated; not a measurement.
{"formula": "Zn2SnSiP4", "space_group": "I-4", "property": "surface energy and band edges", "of": {"face": "(0 0 1)", "terminations": ["half a plane of ZnSn, with 2 P at 1.45 Å beneath it as cut", "half a plane of ZnSn, with 2 P at 1.45 Å beneath it as cut"]}, "method": {"name": "r²SCAN on a slab, with HSE06 for the band edges that are marked so", "program": "dft", "known_error": "In our tests on ten faces, ionisation energies were on average 0.4 eV off in HSE06 and 0.8 in r²SCAN, and up to 1.1 and 1.7 too low (MgO), and seven faces' affinities 0.3 and 0.4 eV off on average, and up to 0.9 and 1.2; the surface energy is untested."}, "notes": ["The band edges are the crystal's own, and leave out the face's states in the gap, which either side may hold.", "The cut leaves half of one plane on each side, and a face that ends in a whole plane can have very different values.", "The cut breaks 6.6 Sn–P (2.51 Å) and 6.6 Zn–P (2.36 Å) bonds per nm², for the two new faces together.", "The slab's two sides end in the same planes, but their atoms may lie differently, so its energy and stress are their means, and any pair of numbers has one for each.", "The slab is bare and stoichiometric. A learned potential (PET-OMat) chose its cut and starting positions, from which r²SCAN relaxed it, with its middle held. A reconstruction may have been missed.", "The values leave out spin–orbit coupling.", "The remaining notes are on the crystal's structure and ground state.", "The gap in r²SCAN is typically 20 to 30% too narrow, by our tests."], "caution": "Some of these results are doubtful; see the notes after them.", "structure": {"cell": {"a": 5.512, "c": 10.9}, "sites": [["Zn", "2a", 0, 0, 0], ["Zn", "2c", 0, 0.5, 0.25], ["Sn", "2b", 0, 0, 0.5], ["Si", "2d", 0, 0.5, 0.75], ["P", "8g", 0.2284, 0.2482, 0.8667]], "relaxed_in": "r²SCAN", "starting_structure": "a calculated one from the Open Quantum Materials Database", "slab": {"atoms": 64, "thickness_A": 21.8, "surface_cell": {"a": 5.51, "b": 11.02, "gamma": 90.0}}}, "values": {"mean_surface_energy_J_per_m2": 1.07, "ionisation_energy_eV": [4.78, 4.93], "electron_affinity_eV": [3.31, 3.46], "ionisation_energy_hse06_eV": [4.96, 5.14], "electron_affinity_hse06_eV": [3.02, 3.19], "empty_surface_states_below_conduction_bottom_eV": 0.31, "mean_tensile_surface_stress_averaged_over_directions_N_per_m": 2.2, "outer_atoms_move_out_from_slab_middle_A": [{"Sn": -0.13, "Zn": -1.04}, {"Zn": -0.94, "Sn": 0.16}]}, "ground_state": {"method": "r²SCAN", "program": "dft", "energy_above_hull_meV_per_atom": 9, "magnetic_order": "none"}, "notes_on_the_results": {"notes": ["Relaxing forms new P–P bonds of 2.25 Å.", "It moves Sn atoms by up to 1.4 Å, so the values are of a face that has rearranged, and may no longer end as it was cut.", "Another cut of this face gives 1.06 J/m², as the mean of its two sides."]}, "run_times": {"this_property": ["The learned potential PET-OMat, first guess at the structure, which DFT may not use (8 atoms): 10 s on 4 vCPUs (Intel Xeon).", "The learned potential PET-OMat, screening and relaxations of candidate slabs, 3 runs (at most 128 atoms): from 62 s (1 face) to 3.4 min (14 faces) on 16 vCPUs, summing to 5.9 min.", "r²SCAN single point, 24 runs: from 14 s (32 atoms, 16 k-points, cell with vacuum) to 5.1 min (80 atoms, 50 k-points, cell with vacuum) on 16 vCPUs (AMD EPYC), summing to 28 min.", "r²SCAN single point, 9 runs: from 8 s (8 atoms, 63 k-points) to 5.0 min (16 atoms, 700 k-points) on 4 vCPUs, summing to 7.2 min.", "r²SCAN relaxation in a fixed cell (24 atoms, 9 k-points, cell with vacuum, 5 steps): 36 s on 4 vCPUs (AMD EPYC 9R45).", "r²SCAN relaxation in a fixed cell, 11 runs (cell with vacuum): from 22 s (24 atoms, 9 k-points, 7 steps) to 4.7 min (80 atoms, 21 k-points, 7 steps) on 16 vCPUs (AMD EPYC), summing to 15 min.", "r²SCAN single point with band energies, 3 runs (cell with vacuum): from 45 s (40 atoms, 9 k-points, bands at 20 k-points) to 2.3 min (64 atoms, 18 k-points, bands at 22 k-points) on 16 vCPUs (AMD EPYC), summing to 4.6 min.", "r²SCAN single point with band energies, 2 runs (8 atoms, bands at 1 k-point): 5 s (4×4×4 k-mesh) and 6 s (5×5×5 k-mesh) on 4 vCPUs (AMD EPYC).", "HSE06 single point with band energies (8 atoms, 5×5×5 k-mesh, bands at 6 k-points): 31 s on 16 vCPUs (Intel Xeon).", "HSE06 single point, 5 runs (cell with vacuum): from 2.1 min (24 atoms, 4 k-points) to 54 min (48 atoms, 8 k-points) on 16 vCPUs (AMD EPYC), summing to 1.8 h.", "Together these used 44 vCPU-hours.", "These runs were for 6 cuts of its faces together."]}}